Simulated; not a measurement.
{"formula": "BiZr4Te3", "space_group": "Pmmn", "property": "band gap", "method": {"name": "HSE06, without phonons or spin–orbit coupling", "program": "dft", "known_error": "In our tests HSE06 closed several narrow gaps, of up to 0.3 eV, and an optical one of 0.75 eV. A zero can also be false where the real crystal has a lower symmetry."}, "notes": ["The calculation keeps the crystal's symmetry, so it could miss a gap that needs orbitals or charges to order, or atoms to pair."], "structure": {"origin_choice": 2, "cell": {"a": 5.364, "b": 10.728, "c": 7.151}, "sites": [["Bi", "2a", 0.25, 0.25, 0.1851], ["Zr", "2a", 0.25, 0.25, 0.6286], ["Zr", "2b", 0.25, 0.75, 0.6242], ["Zr", "4e", 0.25, 0.5006, 0.3719], ["Te", "2b", 0.25, 0.75, 0.1997], ["Te", "4e", 0.25, 0.5006, 0.7965]], "relaxed_in": "r²SCAN+rVV10", "starting_structure": "a calculated one from the Alexandria database"}, "values": {"band_gap_eV": 0.0, "band_gap_with_spin_orbit_eV": null}, "ground_state": {"method": "r²SCAN+rVV10", "program": "dft", "energy_above_hull_meV_per_atom": 31, "band_gap_eV": 0.0, "band_gap_with_spin_orbit_eV": 0.0, "magnetic_order": "none"}, "notes_on_the_results": {"notes": ["HSE06 with spin–orbit coupling wasn't run, since so plain a metal would have no gap with it either."]}, "run_times": {"this_property": ["HSE06 single point with band energies (16 atoms, 54 k-points, bands at 11 k-points): 46 s on 32 vCPUs (AMD EPYC)."]}}